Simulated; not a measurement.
{"series": "Ions by the loss of OH from MMe(OH)3, in the gas", "what_changes": "the central atom, M", "about": "These values are gathered from the members' own records, and the series may have further members that aren't given here. A pair of members is compared in the methods that have both. The methods disagree on it if two put it in opposite orders, each by more than any stated margin, and it's otherwise too close to tell if one is within that margin. Signs are counted likewise. A percentage is null where the mean size is within the margin. Agreement between methods doesn't show that they're right.", "quantities": [{"quantity": "the threshold at 0 K of dissociative attachment, with the electron on what is lost, in eV", "methods_and_checks": ["A threshold is the least energy that an electron has to bring for the parts at rest, with no barrier or resonance calculated, and a negative one means that the step gives out energy. Single points in PySCF, in a triple-zeta basis with diffuse functions (quadruple zeta for CCSD(T)), on ωB97X-D3(BJ) structures, with a shared spin–orbit shift and, unless the value is vertical, zero-point energy. A member may never have been made. Each ion has the lowest form that any start reached. Other isomers weren't searched for, and may lie lower. Thresholds of attachment aren't checked against measurements."], "members": [{"member": "e⁻ + SiMe(OH)3 → SiMe(OH)2 + OH⁻", "ωB97M-V": 4.15, "PBE0-D3(BJ)": 3.99, "r²SCAN-D4": 3.95, "B2GP-PLYP-D3(BJ)": 4.02, "CCSD(T)": 4.08}, {"member": "e⁻ + GeMe(OH)3 → GeMe(OH)2 + OH⁻", "ωB97M-V": 2.82, "PBE0-D3(BJ)": 2.82, "r²SCAN-D4": 2.74, "B2GP-PLYP-D3(BJ)": 2.83, "CCSD(T)": 2.9}, {"member": "e⁻ + SnMe(OH)3 → SnMe(OH)2 + OH⁻", "ωB97M-V": 2.21, "PBE0-D3(BJ)": 2.19, "r²SCAN-D4": 2.12, "B2GP-PLYP-D3(BJ)": 2.16, "CCSD(T)": 2.25}], "agreement": {"margin": 0.05, "all methods": {"on_each_member's_sign": {"agree": 3, "disagree": 0}, "on_each_pair's_order": {"agree": 3, "disagree": 0}}, "PBE0-D3(BJ) against ωB97M-V": {"on_each_member's_sign": {"agree": 3, "disagree": 0}, "on_each_pair's_order": {"agree": 3, "disagree": 0}, "mean_difference": -0.06, "mean_absolute_difference_as_percent_of_the_mean_size": 2.0, "mean_absolute_difference_in_changes_between_members_as_percent_of_their_mean_size": 8.2}, "r²SCAN-D4 against ωB97M-V": {"on_each_member's_sign": {"agree": 3, "disagree": 0}, "on_each_pair's_order": {"agree": 3, "disagree": 0}, "mean_difference": -0.123, "mean_absolute_difference_as_percent_of_the_mean_size": 4.0, "mean_absolute_difference_in_changes_between_members_as_percent_of_their_mean_size": 6.2}, "B2GP-PLYP-D3(BJ) against ωB97M-V": {"on_each_member's_sign": {"agree": 3, "disagree": 0}, "on_each_pair's_order": {"agree": 3, "disagree": 0}, "mean_difference": -0.0567, "mean_absolute_difference_as_percent_of_the_mean_size": 2.1, "mean_absolute_difference_in_changes_between_members_as_percent_of_their_mean_size": 7.2}, "CCSD(T) against ωB97M-V": {"on_each_member's_sign": {"agree": 3, "disagree": 0}, "on_each_pair's_order": {"agree": 3, "disagree": 0}, "mean_difference": 0.0167, "mean_absolute_difference_as_percent_of_the_mean_size": 2.1, "mean_absolute_difference_in_changes_between_members_as_percent_of_their_mean_size": 7.7}}}, {"quantity": "the threshold at 0 K of dissociative ionisation, in eV", "methods_and_checks": ["A threshold is the least energy that an electron has to bring for the parts at rest, with no barrier or resonance calculated, and a negative one means that the step gives out energy. Single points in PySCF, in a triple-zeta basis with diffuse functions (quadruple zeta for CCSD(T)), on ωB97X-D3(BJ) structures, with a shared spin–orbit shift and, unless the value is vertical, zero-point energy. A member may never have been made. Each ion has the lowest form that any start reached. Other isomers weren't searched for, and may lie lower. The check that follows covers only the members that are marked as within it. On 16 measured thresholds of dissociative ionisation (of halomethanes, three hydrides and three carbonyls), ωB97M-V is off by a mean of 0.25 eV (2.1%), which passes the limit of 3% that was set beforehand, as do its trends."], "members": [{"member": "e⁻ + SiMe(OH)3 → SiMe(OH)2⁺ + OH + 2 e⁻", "ωB97M-V": 12.04, "PBE0-D3(BJ)": 11.96, "r²SCAN-D4": 12.0, "B2GP-PLYP-D3(BJ)": 12.04, "CCSD(T)": 12.19}, {"member": "e⁻ + GeMe(OH)3 → GeMe(OH)2⁺ + OH + 2 e⁻", "ωB97M-V": 11.44, "PBE0-D3(BJ)": 11.34, "r²SCAN-D4": 11.38, "B2GP-PLYP-D3(BJ)": 11.46, "CCSD(T)": 11.59}, {"member": "e⁻ + SnMe(OH)3 → SnMe(OH)2⁺ + OH + 2 e⁻", "ωB97M-V": 11.13, "PBE0-D3(BJ)": 10.98, "r²SCAN-D4": 11.03, "B2GP-PLYP-D3(BJ)": 11.09, "CCSD(T)": 11.24}], "agreement": {"margin": 0.05, "all methods": {"on_each_member's_sign": {"agree": 3, "disagree": 0}, "on_each_pair's_order": {"agree": 3, "disagree": 0}}, "PBE0-D3(BJ) against ωB97M-V": {"on_each_member's_sign": {"agree": 3, "disagree": 0}, "on_each_pair's_order": {"agree": 3, "disagree": 0}, "mean_difference": -0.11, "mean_absolute_difference_as_percent_of_the_mean_size": 1.0, "mean_absolute_difference_in_changes_between_members_as_percent_of_their_mean_size": 7.7}, "r²SCAN-D4 against ωB97M-V": {"on_each_member's_sign": {"agree": 3, "disagree": 0}, "on_each_pair's_order": {"agree": 3, "disagree": 0}, "mean_difference": -0.0667, "mean_absolute_difference_as_percent_of_the_mean_size": 0.6, "mean_absolute_difference_in_changes_between_members_as_percent_of_their_mean_size": 6.6}, "B2GP-PLYP-D3(BJ) against ωB97M-V": {"on_each_member's_sign": {"agree": 3, "disagree": 0}, "on_each_pair's_order": {"agree": 3, "disagree": 0}, "mean_difference": -0.00667, "mean_absolute_difference_as_percent_of_the_mean_size": 0.2, "mean_absolute_difference_in_changes_between_members_as_percent_of_their_mean_size": 6.6}, "CCSD(T) against ωB97M-V": {"on_each_member's_sign": {"agree": 3, "disagree": 0}, "on_each_pair's_order": {"agree": 3, "disagree": 0}, "mean_difference": 0.137, "mean_absolute_difference_as_percent_of_the_mean_size": 1.2, "mean_absolute_difference_in_changes_between_members_as_percent_of_their_mean_size": 4.4}}}, {"quantity": "the threshold at 0 K of dissociative attachment, with the electron on what remains, in eV", "methods_and_checks": ["A threshold is the least energy that an electron has to bring for the parts at rest, with no barrier or resonance calculated, and a negative one means that the step gives out energy. Single points in PySCF, in a triple-zeta basis with diffuse functions (quadruple zeta for CCSD(T)), on ωB97X-D3(BJ) structures, with a shared spin–orbit shift and, unless the value is vertical, zero-point energy. A member may never have been made. Each ion has the lowest form that any start reached. Other isomers weren't searched for, and may lie lower. Thresholds of attachment aren't checked against measurements."], "members": [{"member": "e⁻ + SiMe(OH)3 → SiMe(OH)2⁻ + OH", "ωB97M-V": 4.71, "PBE0-D3(BJ)": 4.65, "r²SCAN-D4": 4.71, "B2GP-PLYP-D3(BJ)": 4.79, "CCSD(T)": 4.76}, {"member": "e⁻ + GeMe(OH)3 → GeMe(OH)2⁻ + OH", "ωB97M-V": 2.65, "PBE0-D3(BJ)": 2.67, "r²SCAN-D4": 2.63, "B2GP-PLYP-D3(BJ)": 2.75, "CCSD(T)": 2.78}, {"member": "e⁻ + SnMe(OH)3 → SnMe(OH)2⁻ + OH", "ωB97M-V": 1.63, "PBE0-D3(BJ)": 1.61, "r²SCAN-D4": 1.58, "B2GP-PLYP-D3(BJ)": 1.61, "CCSD(T)": 1.68}], "agreement": {"margin": 0.05, "all methods": {"on_each_member's_sign": {"agree": 3, "disagree": 0}, "on_each_pair's_order": {"agree": 3, "disagree": 0}}, "PBE0-D3(BJ) against ωB97M-V": {"on_each_member's_sign": {"agree": 3, "disagree": 0}, "on_each_pair's_order": {"agree": 3, "disagree": 0}, "mean_difference": -0.02, "mean_absolute_difference_as_percent_of_the_mean_size": 1.1, "mean_absolute_difference_in_changes_between_members_as_percent_of_their_mean_size": 2.6}, "r²SCAN-D4 against ωB97M-V": {"on_each_member's_sign": {"agree": 3, "disagree": 0}, "on_each_pair's_order": {"agree": 3, "disagree": 0}, "mean_difference": -0.0233, "mean_absolute_difference_as_percent_of_the_mean_size": 0.8, "mean_absolute_difference_in_changes_between_members_as_percent_of_their_mean_size": 1.6}, "B2GP-PLYP-D3(BJ) against ωB97M-V": {"on_each_member's_sign": {"agree": 3, "disagree": 0}, "on_each_pair's_order": {"agree": 3, "disagree": 0}, "mean_difference": 0.0533, "mean_absolute_difference_as_percent_of_the_mean_size": 2.2, "mean_absolute_difference_in_changes_between_members_as_percent_of_their_mean_size": 3.9}, "CCSD(T) against ωB97M-V": {"on_each_member's_sign": {"agree": 3, "disagree": 0}, "on_each_pair's_order": {"agree": 3, "disagree": 0}, "mean_difference": 0.0767, "mean_absolute_difference_as_percent_of_the_mean_size": 2.6, "mean_absolute_difference_in_changes_between_members_as_percent_of_their_mean_size": 2.6}}}]}